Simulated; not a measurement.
{"formula": "Cu2CdSnSeS3", "space_group": "Cm", "property": "Seebeck coefficient against doping and temperature", "of": {"carriers": "holes"}, "method": {"name": "Boltzmann equation at a constant relaxation time, on HSE06's bands with spin–orbit coupling, as our own script fitted them to its levels and r²SCAN's", "program": "The DFT code and BoltzTraP2 26.3.1", "known_error": "In our tests on 16 doped crystals with gaps under 1 eV in r²SCAN, it missed 66 measured coefficients by 20 μV/K in the median, and nine in ten by under 70."}, "notes": ["BoltzTraP2 interpolated the bands from 536 k-points that symmetry leaves distinct, and misses further points near the edges by about 2 meV.", "Each mass is that of one parabolic band with as many holes and the same conductivity or Seebeck coefficient.", "The values without an axis are for grains of all orientations side by side. In so low a symmetry the axes are the conductivity's principal ones, which are found anew at each doping and temperature.", "While one sign of carrier conducts, the coefficient depends on how the relaxation time changes with energy, and not on its length. The second set of values has scattering in proportion to the density of states, which in doped crystals missed measurements by more, nearly always falling short, and sometimes had the wrong sign.", "Doping only moves the Fermi level in the static crystal's bands, which is crude at 10²¹ per cm³. Phonon drag and polarons are left out, and whether the crystal can be so doped or so heated isn't calculated.", "The remaining notes are on the crystal's structure and ground state.", "r²SCAN puts Cu's and Ag's filled d levels too high, so such a compound's gap is typically 0.6 to 1.1 eV too narrow, and can close."], "caution": "Some of these results are doubtful; see the notes after them.", "values": {"net_doping_per_cm3": [1e+18, 1e+19, 1e+20, 1e+21], "seebeck_coefficient_microvolt_per_K": {"300 K": [537, 346, 184, 61], "600 K": [666, 468, 278, 115], "900 K": [667, 528, 334, 155]}, "seebeck_coefficient_with_scattering_by_density_of_states_microvolt_per_K": {"300 K": [398, 212, 94, 33], "600 K": [555, 361, 188, 65], "900 K": [-206, 417, 250, 93]}, "seebeck_coefficient_by_axis_microvolt_per_K": {"best conducting": {"300 K": [528, 336, 175, 60], "600 K": [658, 461, 271, 114], "900 K": [676, 525, 330, 155]}, "second": {"300 K": [532, 341, 181, 60], "600 K": [660, 463, 272, 117], "900 K": [650, 522, 327, 162]}, "third": {"300 K": [565, 373, 205, 63], "600 K": [684, 486, 293, 114], "900 K": [673, 541, 345, 148]}}, "conductivity_over_relaxation_time_1e18_per_ohm_m_s": {"300 K": [0.039, 0.38, 3.5, 32], "600 K": [0.034, 0.34, 3.3, 31], "900 K": [0.033, 0.32, 3.1, 29]}, "conductivity_over_relaxation_time_by_axis_1e18_per_ohm_m_s": {"best conducting": {"300 K": [0.052, 0.51, 4.5, 38], "600 K": [0.042, 0.42, 4.1, 37], "900 K": [0.04, 0.38, 3.8, 35]}, "second": {"300 K": [0.038, 0.37, 3.4, 30], "600 K": [0.032, 0.32, 3.1, 29], "900 K": [0.031, 0.29, 2.9, 27]}, "third": {"300 K": [0.026, 0.25, 2.6, 29], "600 K": [0.027, 0.27, 2.8, 28], "900 K": [0.029, 0.27, 2.7, 26]}}, "undoped_seebeck_coefficient_microvolt_per_K": {"600 K": -529, "900 K": -333}, "undoped_seebeck_coefficient_with_scattering_by_density_of_states_microvolt_per_K": {"600 K": -798, "900 K": -522}, "undoped_seebeck_coefficient_by_axis_microvolt_per_K": {"best conducting": {"600 K": -570, "900 K": -370}, "second": {"600 K": -444, "900 K": -276}, "third": {"600 K": -572, "900 K": -351}}, "undoped_conductivity_over_relaxation_time_1e18_per_ohm_m_s": {"600 K": 0.00038, "900 K": 0.017}, "undoped_conductivity_over_relaxation_time_by_axis_1e18_per_ohm_m_s": {"best conducting": {"600 K": 0.00041, "900 K": 0.018}, "second": {"600 K": 0.00038, "900 K": 0.017}, "third": {"600 K": 0.00035, "900 K": 0.016}}, "undoped_carriers_of_each_sign_per_cm3": {"600 K": 1900000000000000.0, "900 K": 9.2e+16}, "fermi_level_below_the_valence_band_top_eV": {"300 K": [-0.08, -0.02, 0.05, 0.21], "600 K": [-0.24, -0.12, 0.0, 0.19], "900 K": [-0.43, -0.25, -0.07, 0.16]}, "conductivity_mass_in_electron_masses": {"300 K": [0.73, 0.74, 0.81, 0.87], "600 K": [0.83, 0.83, 0.85, 0.91], "900 K": [0.89, 0.89, 0.9, 0.97]}, "seebeck_mass_in_electron_masses": {"300 K": [1.4, 1.5, 1.8, 2.1], "600 K": [1.9, 1.9, 2.0, 2.1], "900 K": [2.0, 2.0, 2.1, 2.1]}, "highest_power_factor_over_relaxation_time_1e10_W_per_m_K2_s": {"300 K": 15, "600 K": 41, "900 K": 70}, "doping_at_that_power_factor_per_cm3": {"300 K": 3e+20, "600 K": 7e+20, "900 K": 1e+21}, "seebeck_coefficient_at_that_power_factor_microvolt_per_K": {"300 K": 113, "600 K": 133, "900 K": 155}, "gap_of_these_bands_eV": 0.97}, "structure": {"cell": {"a": 7.983, "b": 7.986, "c": 6.79, "beta": 125.66}, "sites": [["Cu", "4b", 0, 0.2354, 0], ["Cd", "2a", 0.4931, 0, 0.4782], ["Sn", "2a", 0.9869, 0, 0.4844], ["Se", "2a", 0.3792, 0, 0.773], ["S", "2a", 0.8859, 0, 0.7622], ["S", "4b", 0.3524, 0.2596, 0.2079]], "relaxed_in": "r²SCAN", "starting_structure": "a calculated one from the Open Quantum Materials Database"}, "ground_state": {"method": "r²SCAN", "program": "dft", "energy_above_hull_meV_per_atom": 17, "magnetic_order": "none"}, "notes_on_the_results": {"notes": ["The bands are r²SCAN's, corrected by a fit to HSE06's own levels at 40 k-points. Near the edges the fit misses a point that is left out of it by about 8 meV, on average.", "The bands have a gap of 0.97 eV, against a gap of 0.23 eV in r²SCAN with spin–orbit coupling. HSE06 was made self-consistent on a thin k-mesh, which can widen a narrow gap by about 0.05 eV.", "Within 0.3 eV of their top, the valence bands have maxima at Γ (one valley) and at Γ (one valley, 0.03 eV lower).", "The undoped crystal's own electrons and holes change the coefficient by 10 μV/K or more up to 10¹⁸ per cm³ at 900 K, and the second set's often at heavier doping and lower temperature too. Those values hang on the gap, and on giving electrons and holes the same relaxation time.", "The undoped values hang on the gap, and the coefficient above all on the assumption that electrons and holes have the same relaxation time. At 600 and 900 K they hold only for a perfect crystal, since a real one's defects can outnumber so few carriers. At 600 K the coefficient can be tens of μV/K off, since the sums count no state over 18 kT from the Fermi level. At 300 K the gap is too wide for the sums to give them.", "The highest power factor is sought among the dopings of 10¹⁷ to 10²¹ per cm³ that give the coefficient the carriers' own sign, and leave the Fermi level within 0.5 eV of the gap. At 900 K it is still rising at one of those limits."]}, "run_times": {"this_property": ["r²SCAN+SOC single point with band energies, 9 runs (8 atoms, 5×5×5 k-mesh): from 20 s (bands at 14 k-points) to 48 s (bands at 130 k-points) on 16 vCPUs, summing to 5.2 min.", "Gaussian-process model of a hybrid's correction to the bands, 3 runs: 3 to 4 s each on 4 vCPUs (AMD EPYC), summing to 11 s.", "HSE06+SOC single point with band energies, 2 runs (8 atoms, 3×3×3 k-mesh, light settings): 2.2 min (bands at 12 k-points) and 3.8 min (bands at 18 k-points) on 16 vCPUs (AMD EPYC).", "BoltzTraP2, band interpolation and Boltzmann transport (8 atoms, 10 bands, 536 irreducible k-points): 29 s on 4 vCPUs (AMD EPYC).", "BoltzTraP2, band interpolation and search for valleys (8 atoms, 10 bands, 536 irreducible k-points): 28 s on 4 vCPUs (AMD EPYC).", "Together these used 3.1 vCPU-hours."]}}